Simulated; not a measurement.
{"property": "capture of carriers at a defect's level", "host": "wurtzite GaN", "formula": "GaN", "space_group": "P6_3mc", "defect": "Rh on a site of Ga", "symbol": "Rh_Ga", "level": "(+1/0)", "series": ["Capture at the levels of Rh_Ga in wurtzite GaN", "Capture at the (+1/0) level of Rh_Ga in wurtzite GaN, alone and with a neighbouring defect", "Capture at the (+1/0) level of defects on a site of Ga in wurtzite GaN", "Capture at the (+1/0) level of Rh on a cation's site, in several hosts"], "method": "Every value is calculated by DFT, and not measured, in our plane-wave PAW DFT code. Each is under its method's name: the screened hybrid HSE06; DD-r²SCAN, which is r²SCAN with a share of 1/ε∞ = 0.184 of unscreened exact exchange; the middle-range hybrid HISS; or plain r²SCAN, whose gap is too narrow. The cell has 156 sites, on r²SCAN's lattice, with one mean-value k-point and smooth cutoffs centred on 480 eV (HSE06 and HISS) and 510 eV (DD-r²SCAN and r²SCAN). Each charge's start came from a search of many sites, shapes and spins in r²SCAN and HSE06. HSE06 relaxed those starts. To find two states that a downhill path joins, one charge's structure is then given the other charge and relaxed. Each method relaxed both states at those spins, and followed each along the line through the minima, with closed shells kept unpolarised. Lower electronic states were searched for at both minima's structures, and not at the other points. The points take a looser SCF tolerance than the default, which moved a test's energy by under 0.2 meV. Where the carrier leaves its orbital on the defect, the difference of the two curves is extended as a straight line. Levels have Kumagai and Oba's correction (Phys. Rev. B 89, 195205), and count from that method's own band edges. The ions beyond the cell are added, as a second vibration that a point charge displaces, to the relaxation energies, Huang–Rhys factors, light, barriers and cross-sections. Cross-sections follow Alkauskas, Yan and Van de Walle (Phys. Rev. B 90, 075202), on each method's anharmonic curves. All take HSE06's electron–phonon coupling with the bands within 26 meV of the edge, uncorrected for the cell's charge, and a point charge's Sommerfeld factor at HSE06's harmonic mean mass. That analysis is by our own code. There is no spin–orbit coupling, dispersion term, vibrational entropy or narrowing of the gap by vibrations.", "lab_check": {"result": "This kind missed most of the marks that were set before it was compared with measurements. Only its levels passed. The figures are HSE06's, mostly for Si, Ge and GaN, and no gate oxide or silicon nitride was checked.", "levels": "Passed in HSE06 and DD-r²SCAN, and missed in the other two. 55 of 57 were found, and missed by 0.13 eV on average (10% of the gap), and by up to 0.67. DD-r²SCAN's missed by 0.13, HISS's by 0.18 and r²SCAN's by 0.28. Differences within a host missed by 0.14 eV, which is 90% of their mean size, though those over 0.2 eV had the right sign in 93% of pairs. The only three in oxides (Ga₂O₃ and ZnO) were all about 0.4 eV too shallow (34 to 71% of their depth). HSE06's gaps of GaN and AlN are 8% too narrow, and the other hybrids' 5 to 16% too wide. Oxides' gaps may be further off.", "relaxation_energies": "Missed. 20 were too large by 0.17 eV on average (53% of the measured mean), as an offset and not a factor, and the other hybrids' were larger still. In GaN about 0.07 eV of that comes from how the measured ones are defined. Changes within a host were good to 28%, and those over 0.1 eV had the right sign in 96% of pairs. Ten phonon energies were 37% too low, largely as they leave out the ions beyond the cell.", "light": "Missed. All 16 energies were too low, by 0.45 eV on average (17%; DD-r²SCAN's missed by 12% and HISS's by 11%) and by up to 1.3 in ZnO, though changes over 0.2 eV within a host all had the right sign. Ten widths in GaN were within 11% on average, but their order was unreliable.", "cross_sections": "Missed badly. 30 of 44 got a value. The 16 that release under three times their relaxation energy were off by a median factor of 10, and by up to 10⁵. The other 14 were off by a median factor of about 6,000, and by up to 10¹⁰ or more, nearly all too low, as were all 7 at attractive centres.", "barriers": "Missed. The cross-sections' own had a value for only 11, which missed by 0.02 eV on average, or as much as their size. Of the 16 classical barriers on the curves, 8 were under 0.1 eV, and the rest were 0.12 to 2.3 eV. So a high barrier or a small cross-section here doesn't show that the real capture is slow."}, "known_error": "A random sample, of 69 levels of 25 defects, was repeated in HSE06 in a cell about twice as large, at one k-point. In gaps over 2 eV the levels moved by 0.3% of the gap on average, the relaxation energies by 1.5% of their mean and the barriers by 5% of theirs. In narrower gaps those were 1.3%, 7% and 27%, the last mostly in a few cases. Cross-sections typically moved under twofold, but at worst by over 10⁵ (in Ge). By the later, fuller set of those repeats, about one in nine distances between the minima, and one in seven Huang–Rhys factors, moved by 10% or more. Searching 26 crossings in all coordinates changed their barriers by about 20% of their mean, and lowered 5 by over 0.1 eV. In a small cell, VASP's HSE06 repeated 172 sums of the two relaxation energies to 0.3% of their mean in the wider gaps, and to 0.5% in the narrower. In one more it ended in another electronic state, and was 55% higher. A barrier that rests on an extended curve is rough. Searching 47 defects again, with three times the random moves, found a state that was over 0.1 eV lower at 5 of their 154 stable charges (3%), all in oxides.", "definitions": "Q is the mass-weighted distance along the straight line from the higher charge's minimum (x = 0) to the lower's (x = 1). A charge's relaxation energy is its energy at the other's structure above its own minimum. Its phonon energy is from the cell's curvature along Q about that minimum, and its Huang–Rhys factor counts the phonons in its relaxation. A barrier on the curves is the least classical energy at which the two states meet, with the carrier at its band's edge. Tunnelling or a crossing off the line can make a real activation energy far lower, and a repulsive centre's field adds to it. Marcus's is (released − λ)²/4λ, for the mean relaxation energy λ, where the two are within twofold. A capture is inverted if it releases more than the final charge's relaxation energy. Light's energies are vertical ones, between the level and that band's edge. They're given where they lie in the gap and both charges keep the carrier on the defect, and don't show that it glows. A width is at half height, for a Gaussian. It takes one vibration along the line for all those in the cell, and so is narrower than they would give wherever soft and stiff ones both take part. A cross-section is for direct capture by many phonons alone, into one final structure, and is the coefficient over √(3kT/m), with the density-of-states mass. It leaves out capture through excited or hydrogen-like states, other vibrations, Auger capture and light, so a real one can be far larger. The carrier is taken to be in its band, though many oxides trap holes by themselves. A host's atom between the sites, with an empty site beside it, has sometimes just swung aside by about 1 Å, with its bonds whole. A small v is a vacancy.", "band_gap_eV": {"HSE06": 3.21, "DD-r²SCAN": 3.69, "HISS": 4.06, "r²SCAN": 2.36}, "level_above_valence_band_eV": {"HSE06": 1.43, "DD-r²SCAN": 1.58, "HISS": 1.54, "r²SCAN": 1.08}, "distance_between_the_minima_u½Å": {"HSE06": 1.44, "DD-r²SCAN": 1.44, "HISS": 1.31, "r²SCAN": 1.41}, "longest_move_of_an_atom_Å": {"HSE06": 0.15, "DD-r²SCAN": 0.15, "HISS": 0.14, "r²SCAN": 0.14}, "part_of_each_relaxation_energy_from_ions_beyond_the_cell_eV": 0.14, "states": [{"charge": 1, "net_spin_μB": 1, "structure_in_HSE06": "One Rh lies on a 4-fold site of Ga, with 4 N at 1.95 to 1.99 Å.", "relaxation_energy_eV": {"HSE06": 0.58, "DD-r²SCAN": 0.59, "HISS": 0.66, "r²SCAN": 0.5}, "phonon_energy_meV": {"HSE06": 43, "DD-r²SCAN": 44, "HISS": 52, "r²SCAN": 40}, "Huang_Rhys_factor": {"HSE06": 12.0, "DD-r²SCAN": 12.0, "HISS": 11.0, "r²SCAN": 11.0}}, {"charge": 0, "net_spin_μB": 2, "structure_in_HSE06": "One Rh lies on a 4-fold site of Ga, with 4 N at 1.99 to 2.07 Å.", "relaxation_energy_eV": {"HSE06": 0.63, "DD-r²SCAN": 0.64, "HISS": 0.71, "r²SCAN": 0.54}, "phonon_energy_meV": {"HSE06": 44, "DD-r²SCAN": 44, "HISS": 51, "r²SCAN": 41}, "Huang_Rhys_factor": {"HSE06": 13.0, "DD-r²SCAN": 13.0, "HISS": 13.0, "r²SCAN": 11.0}}], "electron_capture": {"reaction": "Rh_Ga(+1) + e⁻ → Rh_Ga(0)", "centre": "attractive", "energy_released_eV": {"HSE06": 1.78, "DD-r²SCAN": 2.11, "HISS": 2.52, "r²SCAN": 1.29}, "barrier_rests_on_an_extended_curve_in": "HSE06, DD-r²SCAN, HISS and r²SCAN", "Marcus's_barrier_eV": {"HSE06": 0.57, "DD-r²SCAN": 0.91, "HISS": 1.23, "r²SCAN": 0.28}, "emitted_light_eV": {"HSE06": 1.15, "DD-r²SCAN": 1.47, "HISS": 1.81, "r²SCAN": 0.74}, "its_width_at_0_K_eV": {"HSE06": 0.44, "DD-r²SCAN": 0.45, "HISS": 0.5, "r²SCAN": 0.41}, "absorbed_light_that_frees_the_carrier_eV": {"HSE06": 2.36, "DD-r²SCAN": 2.7, "HISS": 3.17, "r²SCAN": 1.79}, "doubts_on_the_cross_section": "An attractive centre often captures much faster through its hydrogen-like states.", "direct_multiphonon_cross_section_at_300_K_cm²": {"HSE06": 3.2e-19, "DD-r²SCAN": 2e-21, "HISS": 3.7e-23, "r²SCAN": 5.1e-17}, "its_range_among_the_hybrids_in_decades": 3.9, "in_HSE06": {"coupling_eV_per_u½Å": 0.02, "coupling_taken_at": "Rh_Ga(0)", "Sommerfeld_factor_at_300_K": 7.4, "coefficient_at_300_K_cm³_per_s": 8.3e-12, "cross_section_cm²": {"150 K": 1.6e-19, "450 K": 9.9e-19}, "its_activation_energy_near_300_K_eV": 0.06}}, "hole_capture": {"reaction": "Rh_Ga(0) + h⁺ → Rh_Ga(+1)", "centre": "neutral", "energy_released_eV": {"HSE06": 1.43, "DD-r²SCAN": 1.58, "HISS": 1.54, "r²SCAN": 1.08}, "barrier_rests_on_an_extended_curve_in": "HSE06, DD-r²SCAN, HISS and r²SCAN", "Marcus's_barrier_eV": {"HSE06": 0.28, "DD-r²SCAN": 0.38, "HISS": 0.27, "r²SCAN": 0.15}, "emitted_light_eV": {"HSE06": 0.85, "DD-r²SCAN": 0.99, "HISS": 0.88, "r²SCAN": 0.57}, "its_width_at_0_K_eV": {"HSE06": 0.41, "DD-r²SCAN": 0.41, "HISS": 0.43, "r²SCAN": 0.38}, "absorbed_light_that_frees_the_carrier_eV": {"HSE06": 2.06, "DD-r²SCAN": 2.22, "HISS": 2.25, "r²SCAN": 1.62}, "direct_multiphonon_cross_section_at_300_K_cm²": {"HSE06": 1.4e-17, "DD-r²SCAN": 2e-18, "HISS": 1.1e-17, "r²SCAN": 2.6e-16}, "its_range_among_the_hybrids_in_decades": 0.8, "in_HSE06": {"coupling_eV_per_u½Å": 0.034, "coupling_taken_at": "Rh_Ga(+1)", "Sommerfeld_factor_at_300_K": 1.0, "coefficient_at_300_K_cm³_per_s": 1.4e-10, "cross_section_cm²": {"150 K": 7.8e-18, "450 K": 3.2e-17}, "its_activation_energy_near_300_K_eV": 0.04}}, "agreement_between_methods": {"the_level_lies": {"in the gap's lower half": "HSE06, DD-r²SCAN, HISS and r²SCAN"}, "the_lower_barrier_on_the_curves_is": {"the hole's": "HSE06, DD-r²SCAN, HISS and r²SCAN"}, "the_electron's_capture_is": {"inverted": "HSE06, DD-r²SCAN, HISS and r²SCAN"}, "the_hole's_capture_is": {"inverted": "HSE06, DD-r²SCAN, HISS and r²SCAN"}, "range_of_λ_among_the_hybrids_as_percent_of_its_mean": 12}, "atoms_in_HSE06": {"orbital_that_takes_the_carrier": "By Löwdin's projections at x = 0.5 and one k-point, which can make like atoms differ, it has 45% on Rh1 (mostly d), 22% on N1 (mostly p), 9% on N3 (mostly p) and 7% on N4 (mostly p), and 2% on the half of the atoms that is furthest from the defect.", "bonds_and_near_distances_that_change_most_Å_from_+1_to_0": ["N1–Rh1 1.953 → 2.065", "N3–Rh1 1.985 → 2.069", "N4–Rh1 1.994 → 2.068", "N1–Ga2 1.987 → 1.917", "Ga3–N1 1.983 → 1.917", "Ga1–N3 1.983 → 1.917"], "columns": "atom | place at x = 0, in Å from the defect's middle | move to x = 1, in Å | moments at x = 0 and 1, in μB | Bader charges likewise", "nearest_atoms": ["Rh1 | 0.00 0.00 0.00 | -0.04 -0.03 0.02 | 0.57 1.26 | 1.11 0.96", "N1 | -1.62 -0.94 -0.56 | -0.14 -0.07 -0.01 | 0.03 0.16 | -1.39 -1.54", "N2 | -0.03 -0.02 1.97 | -0.01 -0.01 0.04 | 0.01 0.01 | -1.40 -1.44", "N3 | 1.60 -1.04 -0.56 | 0.08 0.02 -0.02 | 0.12 0.16 | -1.46 -1.55", "N4 | -0.09 1.91 -0.56 | 0.06 0.04 -0.01 | 0.13 0.16 | -1.48 -1.55", "Ga1 | 3.18 -0.03 0.09 | 0.01 0.01 -0.01 | 0.00 0.02 | 1.68 1.69", "Ga2 | -3.24 0.01 0.09 | -0.02 -0.03 -0.01 | 0.01 0.02 | 1.69 1.69", "Ga3 | -1.62 -2.81 0.09 | -0.03 0.00 -0.01 | 0.01 0.02 | 1.69 1.69"]}, "curves_in_HSE06": {"columns": "x | Q in u½Å | the cell's energy in eV above its own minimum, of Rh_Ga(+1) | of Rh_Ga(0). Brackets mark a point that the curve leaves out, as one charge's electrons are changing their state there or before it, and a dash one that wasn't obtained.", "points": ["-2.22 | -3.19 | 2.615 | –", "-1.66 | -2.38 | 1.413 | –", "-1.11 | -1.59 | 0.612 | –", "-0.55 | -0.80 | 0.148 | (1.083)", "0.00 | 0.00 | 0.000 | 0.482", "0.25 | 0.36 | 0.029 | 0.270", "0.50 | 0.72 | 0.113 | 0.120", "0.75 | 1.08 | 0.251 | 0.030", "1.00 | 1.44 | 0.440 | 0.000", "1.54 | 2.22 | (0.908) | 0.136", "2.14 | 3.08 | – | 0.593", "2.76 | 3.98 | – | 1.391", "3.43 | 4.94 | – | 2.590"]}, "host_crystal": {"primitive_cell_Å": ["3.1839 0.0000 0.0000", "-1.5920 2.7574 0.0000", "0.0000 0.0000 5.1846"], "supercell_matrix": [[3, -1, 1], [-2, -3, 2], [1, -2, -2]], "nearest_image_Å": 12.6, "means_over_directions_in_r²SCAN": {"optical_permittivity": 5.43, "static_permittivity": 9.95, "mean_longitudinal_optical_phonon_meV": 91}, "masses_of_one_band_and_valley_in_HSE06": {"electron": {"density_of_states": 0.2, "harmonic_mean": 0.2}, "hole": {"density_of_states": 1.4, "harmonic_mean": 0.51}}}, "run_times": ["HSE06 relaxation and search for lower electronic states in our DFT code, 3 runs (156 atoms): 38 to 53 s each on one H200.", "HSE06 in our DFT code: both charges' relaxations, the points of both curves, and the searches for lower electronic states (156 atoms): 255 s on one H200.", "HSE06 relaxation of the perfect supercell, and band edges in the primitive cell, in our DFT code (156 atoms): 19 s on one H200.", "HSE06 electron–phonon couplings with the band edges in our DFT code (156 atoms): 144 s on one H200.", "DD-r²SCAN in our DFT code: both charges' relaxations, the points of both curves, and the searches for lower electronic states (156 atoms): 340 s on one H200.", "DD-r²SCAN relaxation of the perfect supercell, and band edges in the primitive cell, in our DFT code (156 atoms): 17 s on one H200.", "HISS in our DFT code: both charges' relaxations, the points of both curves, and the searches for lower electronic states (156 atoms): 403 s on one H200.", "HISS relaxation of the perfect supercell, and band edges in the primitive cell, in our DFT code (156 atoms): 28 s on one H200.", "r²SCAN in our DFT code: both charges' relaxations, the points of both curves, and the searches for lower electronic states (156 atoms): 1,100 s on 32 vCPUs (AMD EPYC).", "r²SCAN relaxation of the perfect supercell, and band edges in the primitive cell, in our DFT code (156 atoms): 12 s on one H200."]}